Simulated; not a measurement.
{"formula": "BaGaSbO5", "space_group": "C2/c", "property": "phonon spectrum", "method": {"name": "harmonic phonons by finite displacements in r²SCAN", "program": "Our DFT code for the forces and phonopy 4.13 for the interpolation, with our own scripts for the force constants and sums", "known_error": "In our tests of r²SCAN, 11 of 136 crystals with a measured structure had an imaginary mode, and in 7 crystals whose lowest mode was at 20i to 73i cm⁻¹, VASP's lay within 9 cm⁻¹ of it."}, "notes": ["The LO–TO splitting is from Born charges and ε∞ found by perturbation theory in our DFT code with r²SCAN.", "The optical frequencies at Γ are without the shift of the longitudinal modes.", "The zone's boundary is listed only where a wave doubles the cell.", "A negative frequency is an imaginary one.", "Wavevectors q are in the reciprocal axes of the conventional cell. After ≡ comes the shortest equivalent one.", "The values leave out spin–orbit coupling.", "The remaining notes are on the crystal's structure and ground state.", "The gap in r²SCAN is typically 20 to 30% too narrow, by our tests."], "caution": "Some of these results are doubtful; see the notes after them.", "values": {"has_imaginary_modes": true, "most_imaginary_frequency_cm-1": -34, "most_imaginary_at": "q = (0, 2/5, 0)", "highest_frequency_cm-1": 815, "optical_frequencies_at_gamma_cm-1": [7, 59, 76, 120, 131, 134, 144, 166, 193, 202, 204, 206, 227, 240, 240, 246, 250, 260, 272, 285, 310, 311, 320, 352, 368, 368, 371, 382, 407, 429, 450, 454, 475, 484, 495, 565, 600, 600, 604, 627, 640, 725, 736, 757, 808], "highest_longitudinal_frequency_at_gamma_cm-1": 815, "frequencies_at_zone_boundary_cm-1": {"q = (1/2, 1/2, 1/2)": [19, 65, 84, 91, 106, 108, 115, 122, 133, 159, 166, 173, 189, 205, 212, 212, 232, 237, 241, 250, 256, 281, 311, 313, 318, 332, 335, 345, 355, 379, 397, 398, 434, 444, 482, 489, 493, 524, 580, 599, 618, 621, 650, 665, 718, 722, 798, 808], "q = (1/2, 1/2, 0)": [30, 49, 67, 97, 103, 104, 112, 122, 140, 145, 149, 175, 182, 198, 210, 223, 226, 238, 256, 262, 270, 279, 287, 299, 318, 333, 338, 354, 373, 382, 383, 408, 429, 447, 478, 481, 500, 524, 585, 603, 604, 633, 643, 687, 730, 738, 758, 809], "q = (1, 0, 0) ≡ (0, 1, 0)": [31, 43, 69, 101, 103, 115, 120, 125, 132, 147, 164, 192, 203, 204, 212, 212, 217, 223, 254, 261, 269, 272, 288, 292, 317, 337, 344, 346, 376, 383, 385, 388, 445, 472, 484, 490, 492, 513, 573, 603, 605, 638, 647, 711, 732, 732, 757, 805], "q = (0, 0, 1/2)": [48, 48, 78, 78, 95, 95, 115, 115, 154, 154, 176, 176, 199, 199, 207, 207, 233, 233, 245, 245, 274, 274, 308, 308, 339, 339, 357, 357, 375, 375, 409, 409, 429, 429, 462, 462, 496, 496, 585, 585, 613, 613, 659, 659, 724, 724, 811, 811], "q = (1, 0, 1/2) ≡ (0, 1, 1/2)": [60, 60, 96, 96, 99, 99, 133, 133, 148, 148, 170, 170, 185, 185, 216, 216, 241, 241, 244, 244, 270, 270, 309, 309, 326, 326, 343, 343, 371, 371, 378, 378, 459, 459, 478, 478, 504, 504, 600, 600, 628, 628, 656, 656, 719, 719, 801, 801]}, "dispersion_cm-1": {"(ζ, 0, 0)": {"ζ = 0": [0, 0, 0, 7, 61, 76, 120, 132, 134, 144, 169, 193, 204, 206, 208, 229, 240, 240, 246, 250, 260, 273, 289, 310, 320, 352, 366, 368, 369, 371, 382, 407, 429, 450, 475, 484, 495, 508, 565, 600, 600, 627, 638, 709, 725, 736, 757, 808], "ζ = 1/6*": [-14, 14, 32, 57, 64, 83, 116, 117, 137, 149, 168, 198, 200, 203, 211, 219, 227, 242, 250, 261, 266, 273, 289, 309, 319, 349, 354, 358, 366, 385, 387, 404, 428, 447, 477, 488, 488, 514, 573, 600, 600, 625, 638, 708, 724, 736, 757, 808], "ζ = 1/2*": [31, 42, 72, 82, 83, 115, 120, 135, 138, 142, 158, 178, 190, 190, 208, 222, 224, 242, 255, 264, 265, 279, 286, 300, 317, 335, 338, 356, 369, 378, 391, 401, 433, 443, 477, 482, 509, 519, 599, 602, 607, 618, 639, 709, 719, 732, 758, 808], "ζ = 1": [31, 43, 69, 101, 103, 115, 120, 125, 132, 147, 164, 192, 203, 204, 212, 212, 217, 223, 254, 261, 269, 272, 288, 292, 317, 337, 344, 346, 376, 383, 385, 388, 445, 472, 484, 490, 492, 513, 573, 603, 605, 638, 647, 711, 732, 732, 757, 805]}, "(0, ζ, 0)": {"ζ = 0": [0, 0, 0, 7, 59, 76, 120, 131, 134, 144, 166, 196, 202, 204, 206, 227, 240, 244, 246, 250, 270, 272, 285, 310, 311, 337, 352, 368, 371, 382, 393, 409, 429, 454, 475, 481, 495, 506, 565, 600, 600, 604, 640, 707, 736, 745, 757, 808], "ζ = 1/3*": [-38, 28, 45, 70, 75, 88, 117, 123, 137, 143, 166, 182, 197, 207, 214, 224, 231, 241, 242, 251, 274, 278, 285, 308, 318, 332, 353, 360, 369, 384, 389, 401, 444, 452, 478, 483, 497, 506, 567, 599, 606, 611, 639, 708, 737, 741, 757, 807], "ζ = 1/2*": [-33, 34, 56, 77, 99, 106, 119, 119, 134, 139, 166, 177, 192, 208, 215, 221, 222, 243, 244, 250, 276, 280, 285, 305, 325, 327, 352, 354, 371, 384, 385, 395, 450, 455, 480, 485, 498, 507, 569, 599, 608, 622, 638, 708, 736, 738, 757, 807], "ζ = 1": [31, 43, 69, 101, 103, 115, 120, 125, 132, 147, 164, 192, 203, 204, 212, 212, 217, 223, 254, 261, 269, 272, 288, 292, 317, 337, 344, 346, 376, 383, 385, 388, 445, 472, 484, 490, 492, 513, 573, 603, 605, 638, 647, 711, 732, 732, 757, 805]}, "(0, 0, ζ)": {"ζ = 0": [0, 0, 0, 7, 68, 76, 120, 131, 134, 144, 166, 193, 202, 204, 206, 227, 240, 240, 246, 250, 260, 274, 301, 310, 320, 352, 353, 368, 371, 382, 407, 410, 429, 450, 456, 475, 484, 495, 565, 600, 600, 608, 627, 690, 725, 736, 808, 809], "ζ = 1/8*": [-23, 22, 36, 42, 71, 79, 116, 131, 135, 145, 168, 193, 200, 203, 206, 228, 234, 239, 249, 252, 259, 275, 301, 313, 319, 350, 353, 369, 372, 381, 407, 410, 428, 447, 456, 473, 486, 495, 568, 598, 602, 609, 628, 689, 725, 734, 808, 809], "ζ = 1/4*": [-5, 41, 60, 63, 83, 86, 109, 126, 141, 147, 172, 190, 196, 201, 204, 225, 229, 237, 246, 253, 261, 276, 302, 317, 321, 346, 352, 371, 373, 376, 407, 410, 427, 440, 457, 470, 490, 496, 573, 595, 608, 610, 632, 685, 725, 729, 809, 811], "ζ = 1/2": [48, 48, 78, 78, 95, 95, 115, 115, 154, 154, 176, 176, 199, 199, 207, 207, 233, 233, 245, 245, 274, 274, 308, 308, 339, 339, 357, 357, 375, 375, 409, 409, 429, 429, 462, 462, 496, 496, 585, 585, 613, 613, 659, 659, 724, 724, 811, 811]}}, "density_of_states": {"bin_width_cm-1": 50, "percent_of_modes": [3, 7, 11, 8, 11, 8, 9, 9, 4, 7, 2, 3, 7, 2, 5, 2, 2], "percent_imaginary": 0.4}, "mean_frequency_cm-1": null, "zero_point_energy_meV_per_atom": null, "vibrational_entropy_J_per_K_mol_atoms": null, "isochoric_heat_capacity_J_per_K_mol_atoms": null}, "structure": {"cell": {"a": 7.058, "b": 9.5, "c": 7.449, "beta": 113.94}, "sites": [["Ba", "4e", 0, 0.3373, 0.25], ["Ga", "4e", 0, 0.6938, 0.25], ["Sb", "4a", 0, 0, 0], ["O", "4e", 0, 0.0626, 0.25], ["O", "8f", 0.0929, 0.1941, 0.5986], ["O", "8f", 0.2048, 0.4294, 0.9131]], "relaxed_in": "r²SCAN", "starting_structure": "a calculated one from the Alexandria database"}, "ground_state": {"method": "r²SCAN", "program": "our DFT code", "energy_above_hull_meV_per_atom": 37, "magnetic_order": "none"}, "notes_on_the_results": {"notes": ["The force constants are from frozen waves at 6 distinct wavevectors, on a superlattice that is at least 11 Å across. One more wave was calculated, where the interpolation was imaginary.", "There are imaginary modes at 1 of the 7 wavevectors that were calculated. The lowest calculated mode is 34i cm⁻¹ at q = (0, 2/5, 0). It has 42% of its kinetic energy on Ba, 27% on O, 16% on Sb and 15% on Ga. O moves furthest. So the crystal would distort at 0 K, unless zero-point motion prevents it. Heat can make such a structure stable, which harmonic phonons can't show.", "The sums over the modes don't count as values, since they need every mode to be real. With every imaginary mode, which is 0.4% of all, taken as a real one of the same size, the sums over the zone give a mean frequency of 350 cm⁻¹, a zero-point energy of 65.0 meV per atom, and at 298 K an entropy of 21.0 and a heat capacity of 19.2 J/(K·mol of atoms). The lowest gap in the spectrum runs from 413 to 426 cm⁻¹.", "The dispersion's lines are in the reciprocal axes of the conventional cell, and run from Γ up to the wave that doubles the primitive cell. A point with * is interpolated, which is least sure for the lowest branches, and can make a real mode imaginary. At ζ = 0 the longitudinal modes have their shift for that direction. A mode with * that lies below the lowest calculated one may be the interpolation's own error. Here the interpolation may well make the lowest modes too soft."]}, "run_times": {"this_property": ["Our DFT code, r²SCAN single point, 2 runs (16 atoms): 17 s (96 k-points) and 17 s (100 k-points) on 4 vCPUs (AMD EPYC).", "Our DFT code, r²SCAN single point, 135 runs: from 7 s (16 atoms, 96 k-points) to 49 s (80 atoms, 20 k-points) on 16 vCPUs (AMD EPYC), summing to 43 min.", "Our DFT code, r²SCAN DFPT permittivity and Born charges with their ground state (16 atoms, 84 k-points, further k-points of its own for the field's response): 22 s on 16 vCPUs (AMD EPYC).", "phonopy, phonon spectrum and thermal properties from given force constants (16 atoms): 5 s on 4 vCPUs (AMD EPYC).", "phonopy, phonon density of states from given force constants (16 atoms): 3 s on 4 vCPUs (AMD EPYC).", "phonopy, phonon dispersion from given force constants (16 atoms): 2 s on 4 vCPUs (AMD EPYC).", "Together these used 12 vCPU-hours."]}}